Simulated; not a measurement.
{"material": "amorphous SiO₂/largely crystalline HfO₂ with an oxide layer of 75% Nd and 25% In", "family": "dipole layers between amorphous silica and largely crystalline hafnia", "design": {"dopant": "In", "codopant": "Nd", "share": 75}, "added_cations_1e14_per_cm2": {"In": 1.81, "Nd": 5.44}, "method": "Learned potentials made this structure. NEP89 quenched the two films, and PET-MAD relaxed them, and then, with every mass set to 25 u, melted the middle of the stack at 5000 K, held it at 3200 K for 4.5 ps, cooled it to 1400 K in 9 ps and then to 100 K, and relaxed it. r²SCAN in our DFT code at 500 eV (PAW, Γ point, dipole correction) then relaxed it for up to 12 steps, towards 0.12 eV/Å. Atoms tagged 0 stayed where the potentials put them, and those tagged 2 moved as one body. The undoped stacks' and crystalline oxides' values were calculated beforehand in our DFT code, with the same PAW files. A threshold shift is the vacuum step of a blank, which is the same stack with a layer of HfO₂, less this stack's. The learned potential is poor for open 4f shells, so it melted La in place of Nd, and only the DFT relaxation tells the two apart. There Nd is trivalent, with its 4f electrons held in the core, so their levels are left out of the gap.", "check_against_measurements": "This method missed its check: for six elements, differences between mean shifts were 0.32 V off, where 0.25 was allowed and predicting no change gives 0.44. That supports a large change's direction, and not its size. The other quantities are unchecked. No measured shift was compared for In. No measured shift was compared for Nd.", "limits": "There is no silicon channel, gate metal or fixed charge, and the layer was put at the interface by hand. The potentials have no explicit long-range electrostatics. PET-MAD's energies favour large dipoles more than r²SCAN's do, so it probably exaggerates differences between layers. The slab's free faces can set its gap. The melt's height is fixed by an assumed volume for each oxide, which the added thickness mostly repeats.", "note": "This is one small glass. Its step scatters from glass to glass by 0.6 to 1.2 V, depending on the layer, so only the mean of many is a prediction. A state's shares are as our DFT code divides it among the atoms, and another division would give other shares.", "caution": "Some of these results are doubtful; see the notes after them.", "zero_of_the_shifts": "The blank only adds HfO₂ to HfO₂, which should shift nothing, yet its vacuum step lies 0.26 ± 0.05 V from that of the stack with no layer, for an unknown cause. So the zero of these shifts is unsure by about that much, and those from the blank were mostly more negative than the measured ones.", "threshold_shift_of_all_cells_V": {"mean": -0.506, "standard_error": 0.07, "cells": 128, "mean_from_the_stack_with_no_layer": -0.242}, "r2SCAN": {"vacuum_step_hafnia_less_silica_eV": -1.363, "slab_gap_eV": 3.943, "highest_filled_state_shares": {"Si": 0.02, "O": 0.95, "Hf": 0.01, "Nd": 0.02, "In": 0.0}, "lowest_empty_state_shares": {"Si": 0.0, "O": 0.53, "Hf": 0.31, "Nd": 0.02, "In": 0.14}, "threshold_shift_V": -0.554, "largest_force_left_eV_per_angstrom": 0.082, "dopants": {"In": {"effective_coordination_number": 4.5, "oxygen_bond_angstrom": 2.114, "share_of_its_oxygens_on_Si": 0.1, "share_of_its_oxygens_on_Hf": 0.9}, "Nd": {"effective_coordination_number": 5.44, "oxygen_bond_angstrom": 2.403, "share_of_its_oxygens_on_Si": 0.45, "share_of_its_oxygens_on_Hf": 0.5}}, "Si_O_Si_bridges": 42, "oxygens_on_one_Si": 12, "O_O_bonds": 0}, "structure_from_the_learned_potentials": {"cell_angstrom": [10.5, 10.5, 29.0], "elements": "Si Si O O Si O Si O O O O O Si O O O Si O O O O Si O O Si O O O O O Si O O O O O O Si O O Si O O O Si O O O O O O Si O Si O O O Si O Si Si O Si Si Si Si Si O Si O Si O O O O Hf O Hf O O Hf O O Hf Hf Hf O Hf Hf O Hf O O O O O O O O Hf Hf O O O Hf Hf O Hf O O O O O Hf O O Hf Hf O O O Hf O O O O O Hf O O O Hf Hf O O O O Hf Hf Hf O O O O O O O O Nd In O O Nd Nd O O In O O O Nd Nd O Nd", "tags": "11101100101010010100111100111001100011101110011100100000011110100000011022212222111112112111122221212221221222112112221111211121112221221121212111111111111111111111", "positions_angstrom": [[10.176, 9.709, 10.106], [0.597, 3.051, 11.792], [9.624, 8.214, 9.598], [8.092, 8.083, 7.638], [0.053, 2.164, 8.845], [7.095, 6.893, 10.663], [3.524, 4.917, 7.663], [3.116, 3.634, 6.719], [10.159, 0.546, 9.07], [4.098, 6.416, 5.171], [4.415, 4.65, 11.781], [0.769, 2.7, 5.742], [9.526, 0.818, 12.54], [2.774, 8.664, 6.141], [2.64, 6.227, 7.304], [7.65, 2.023, 9.608], [5.498, 5.743, 5.803], [10.385, 4.146, 12.742], [1.29, 6.825, 5.215], [4.812, 10.078, 5.735], [2.619, 8.002, 12.075], [4.497, 5.226, 10.278], [1.21, 9.646, 10.637], [3.738, 10.303, 10.81], [6.309, 0.128, 5.929], [5.06, 5.32, 7.31], [5.652, 8.558, 12.197], [4.06, 2.617, 13.586], [3.369, 4.694, 9.258], [6.863, 2.955, 7.373], [2.055, 2.389, 6.698], [5.198, 1.379, 9.236], [9.065, 6.326, 15.196], [10.346, 6.828, 7.556], [1.585, 2.335, 8.256], [8.13, 5.674, 8.651], [9.313, 0.386, 14.07], [7.424, 2.614, 11.12], [0.474, 1.521, 12.376], [6.619, 6.899, 5.747], [5.564, 0.877, 19.021], [0.011, 2.969, 10.254], [4.569, 6.848, 10.438], [3.594, 10.123, 8.17], [2.75, 7.057, 5.91], [7.825, 4.268, 11.119], [5.89, 4.721, 9.645], [5.688, 9.139, 9.607], [6.418, 1.572, 5.17], [9.166, 7.465, 5.316], [5.846, 9.797, 18.541], [3.431, 10.082, 6.564], [10.021, 4.987, 5.805], [7.791, 7.989, 6.03], [2.642, 0.963, 6.2], [6.151, 4.342, 5.196], [6.517, 0.387, 7.514], [3.367, 3.784, 12.738], [9.303, 10.132, 11.438], [2.49, 9.53, 11.636], [4.587, 10.365, 9.417], [9.66, 3.036, 7.725], [7.292, 5.387, 10.037], [9.029, 7.041, 8.477], [10.364, 6.546, 5.946], [6.956, 3.012, 5.739], [6.589, 1.735, 8.4], [8.534, 3.008, 5.343], [9.867, 3.431, 6.15], [8.817, 1.368, 17.7], [5.79, 7.945, 10.73], [7.341, 9.453, 5.477], [5.911, 7.392, 23.824], [8.304, 9.14, 21.816], [3.104, 0.391, 23.771], [8.829, 2.104, 19.572], [5.582, 2.141, 22.013], [9.72, 0.387, 22.302], [5.911, 0.392, 23.824], [3.054, 9.142, 21.814], [7.687, 5.913, 19.851], [1.909, 3.307, 15.526], [9.243, 4.089, 20.044], [8.859, 7.44, 16.814], [8.375, 1.238, 15.646], [7.055, 9.14, 23.401], [5.479, 1.901, 17.837], [7.624, 9.439, 19.775], [4.469, 7.391, 22.297], [6.937, 7.656, 20.032], [0.025, 10.265, 18.258], [9.569, 3.14, 15.678], [1.677, 10.448, 19.342], [5.582, 5.64, 22.012], [3.053, 2.142, 21.815], [0.662, 0.388, 23.827], [3.053, 5.644, 21.815], [6.972, 2.336, 14.886], [8.352, 3.892, 23.776], [0.239, 5.632, 19.245], [1.807, 5.638, 23.402], [5.911, 3.892, 23.826], [0.332, 9.14, 22.014], [6.977, 1.013, 19.864], [7.056, 5.64, 23.402], [1.807, 2.139, 23.402], [3.681, 5.786, 17.562], [7.056, 2.14, 23.402], [0.661, 3.889, 23.83], [3.102, 3.891, 23.77], [6.031, 2.213, 11.756], [4.26, 7.37, 20.204], [8.303, 2.142, 21.818], [3.542, 5.548, 19.639], [7.136, 10.2, 15.756], [3.103, 7.391, 23.773], [9.719, 7.389, 22.302], [4.47, 3.892, 22.298], [9.457, 0.254, 20.141], [1.702, 4.312, 19.762], [4.312, 0.482, 15.56], [2.409, 2.351, 19.714], [0.331, 5.639, 22.015], [0.388, 8.441, 17.164], [4.092, 3.697, 20.194], [5.892, 4.9, 15.363], [0.331, 2.139, 22.017], [5.481, 9.438, 16.435], [9.639, 7.048, 20.219], [1.85, 6.905, 19.257], [0.663, 7.389, 23.827], [1.808, 9.138, 23.401], [9.719, 3.888, 22.303], [8.496, 2.042, 12.2], [8.352, 7.391, 23.777], [8.352, 0.39, 23.775], [3.372, 8.768, 17.442], [0.715, 2.628, 16.87], [4.471, 0.392, 22.299], [2.123, 7.12, 17.149], [5.582, 9.142, 22.011], [0.756, 5.487, 17.264], [8.303, 5.643, 21.817], [6.809, 7.687, 16.76], [6.027, 5.226, 18.986], [8.757, 5.969, 18.102], [4.253, 0.649, 20.019], [2.203, 3.302, 11.729], [5.13, 0.589, 13.081], [5.744, 5.953, 17.086], [2.888, 4.99, 13.7], [2.697, 10.36, 13.044], [2.284, 9.793, 15.221], [0.774, 5.186, 14.654], [0.352, 2.176, 18.961], [4.6, 8.474, 14.975], [3.22, 9.088, 19.582], [2.688, 2.422, 17.811], [8.744, 9.118, 18.203], [2.071, 7.279, 15.171], [4.312, 2.872, 16.041], [7.862, 4.315, 14.263], [0.636, 0.667, 16.517], [4.118, 6.98, 13.38]]}, "structure_after_r2SCAN": {"cell_angstrom": [10.5, 10.5, 29.0], "elements": "Si Si O O Si O Si O O O O O Si O O O Si O O O O Si O O Si O O O O O Si O O O O O O Si O O Si O O O Si O O O O O O Si O Si O O O Si O Si Si O Si Si Si Si Si O Si O Si O O O O Hf O Hf O O Hf O O Hf Hf Hf O Hf Hf O Hf O O O O O O O O Hf Hf O O O Hf Hf O Hf O O O O O Hf O O Hf Hf O O O Hf O O O O O Hf O O O Hf Hf O O O O Hf Hf Hf O O O O O O O O Nd In O O Nd Nd O O In O O O Nd Nd O Nd", "tags": "11101100101010010100111100111001100011101110011100100000011110100000011022212222111112112111122221212221221222112112221111211121112221221121212111111111111111111111", "positions_angstrom": [[10.096, 9.745, 9.972], [0.492, 2.95, 11.725], [9.615, 8.2, 9.58], [8.092, 8.083, 7.638], [0.032, 2.102, 8.776], [7.034, 6.916, 10.639], [3.524, 4.917, 7.663], [3.116, 3.634, 6.719], [10.068, 0.501, 8.852], [4.098, 6.416, 5.171], [4.285, 4.65, 11.784], [0.769, 2.7, 5.742], [9.379, 0.768, 12.446], [2.774, 8.664, 6.141], [2.64, 6.227, 7.304], [7.622, 2.018, 9.62], [5.498, 5.743, 5.803], [10.254, 4.083, 12.578], [1.29, 6.825, 5.215], [4.812, 10.078, 5.735], [2.39, 7.997, 11.712], [4.458, 5.195, 10.273], [1.12, 9.854, 10.505], [3.679, 10.372, 10.785], [6.309, 0.128, 5.929], [5.06, 5.32, 7.31], [5.462, 8.497, 12.23], [3.83, 2.549, 13.502], [3.342, 4.67, 9.246], [6.863, 2.955, 7.373], [2.055, 2.389, 6.698], [5.185, 1.397, 9.217], [8.658, 6.015, 14.927], [10.346, 6.828, 7.556], [1.585, 2.335, 8.256], [8.13, 5.674, 8.651], [9.078, 0.155, 13.891], [7.329, 2.628, 11.108], [0.34, 1.461, 12.408], [6.619, 6.899, 5.747], [5.105, 0.653, 18.756], [-0.098, 2.806, 10.214], [4.511, 6.815, 10.442], [3.594, 10.123, 8.17], [2.75, 7.057, 5.91], [7.752, 4.28, 11.134], [5.86, 4.72, 9.646], [5.642, 9.149, 9.652], [6.418, 1.572, 5.17], [9.166, 7.465, 5.316], [5.398, 9.589, 18.215], [3.431, 10.082, 6.564], [10.021, 4.987, 5.805], [7.791, 7.989, 6.03], [2.642, 0.963, 6.2], [6.151, 4.342, 5.196], [6.517, 0.387, 7.514], [3.182, 3.74, 12.659], [9.163, 10.194, 11.243], [2.374, 9.572, 11.491], [4.568, 10.391, 9.42], [9.66, 3.036, 7.725], [7.261, 5.405, 10.033], [9.029, 7.041, 8.477], [10.364, 6.546, 5.946], [6.956, 3.012, 5.739], [6.589, 1.735, 8.4], [8.534, 3.008, 5.343], [9.867, 3.431, 6.15], [8.294, 1.019, 17.426], [5.71, 7.934, 10.759], [7.341, 9.453, 5.477], [5.387, 7.148, 23.52], [7.78, 8.897, 21.513], [2.58, 0.147, 23.467], [8.323, 1.854, 19.27], [5.058, 1.898, 21.709], [9.196, 0.144, 21.998], [5.387, 0.148, 23.52], [2.53, 8.898, 21.51], [7.165, 5.658, 19.543], [1.526, 3.174, 15.285], [8.738, 3.831, 19.759], [8.472, 7.152, 16.534], [7.968, 0.941, 15.382], [6.531, 8.897, 23.097], [5.097, 1.747, 17.632], [7.157, 9.174, 19.462], [3.945, 7.148, 21.993], [6.439, 7.409, 19.724], [-0.46, 10.052, 17.963], [9.115, 2.865, 15.436], [1.172, 10.289, 19.105], [5.058, 5.397, 21.708], [2.529, 1.899, 21.511], [0.138, 0.144, 23.523], [2.529, 5.401, 21.511], [6.54, 1.988, 14.618], [7.828, 3.648, 23.472], [-0.253, 5.404, 18.945], [1.283, 5.395, 23.098], [5.387, 3.649, 23.522], [-0.192, 8.896, 21.71], [6.496, 0.733, 19.629], [6.532, 5.397, 23.098], [1.282, 1.895, 23.098], [3.179, 5.564, 17.24], [6.532, 1.896, 23.098], [0.137, 3.646, 23.526], [2.578, 3.647, 23.466], [5.932, 2.271, 11.746], [3.746, 7.138, 19.901], [7.779, 1.898, 21.514], [3.064, 5.306, 19.323], [6.715, 9.898, 15.241], [2.579, 7.148, 23.469], [9.195, 7.145, 21.998], [3.946, 3.648, 21.994], [8.974, 0.02, 19.846], [1.204, 4.063, 19.4], [4.002, 0.277, 15.367], [1.898, 2.088, 19.413], [-0.193, 5.395, 21.711], [-0.089, 8.228, 16.907], [3.589, 3.454, 19.904], [5.538, 4.524, 15.25], [-0.193, 1.896, 21.713], [5.146, 9.208, 16.154], [9.132, 6.812, 19.922], [1.353, 6.679, 18.968], [0.139, 7.145, 23.523], [1.284, 8.894, 23.097], [9.195, 3.645, 21.999], [8.376, 2.043, 12.212], [7.828, 7.148, 23.473], [7.828, 0.146, 23.471], [2.818, 8.621, 17.206], [0.312, 2.408, 16.553], [3.947, 0.149, 21.995], [1.65, 6.96, 16.874], [5.057, 8.898, 21.707], [0.253, 5.345, 16.948], [7.779, 5.399, 21.513], [6.439, 7.455, 16.495], [5.468, 5.041, 18.696], [8.269, 5.688, 17.826], [3.775, 0.402, 19.718], [2.091, 3.212, 11.597], [4.969, 0.578, 13.075], [5.243, 5.808, 16.78], [2.611, 4.935, 13.578], [2.568, 10.231, 12.97], [1.954, 9.638, 15.069], [0.444, 5.083, 14.458], [-0.168, 1.945, 18.608], [4.14, 8.084, 14.945], [2.679, 8.867, 19.316], [2.256, 2.143, 17.528], [8.277, 8.868, 17.901], [1.563, 7.202, 14.891], [3.92, 2.689, 15.873], [7.487, 4.034, 14.112], [0.236, 0.438, 16.235], [3.688, 6.943, 13.107]]}, "notes_on_the_results": {"known_limit": "Where our DFT code holds a lanthanide's 4f shell in the core, it uses pslibrary's PAW files with an added f projector. That projector was set by agreement with VASP, so a repeat in VASP isn't wholly independent. "}, "run_times": ["melt and quench of 2 cells with the learned potential PET-MAD, 64 runs (164 atoms): 2,383 to 6,488 s each on 4 vCPUs (AMD EPYC, Intel Xeon).", "r²SCAN relaxation in our DFT code, 128 runs (164 atoms): 178 to 1,226 s each on 16 vCPUs (AMD EPYC, Intel Xeon).", "HSE06 single point in our DFT code, 4 runs (164 atoms): 500 to 1,017 s each on 16 vCPUs (AMD EPYC, Intel Xeon)."]}